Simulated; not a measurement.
{"formula": "C19H12BrN3O2", "space_group": "P-1", "property": "spin–orbit splittings at the band edges", "method": {"name": "r²SCAN with spin–orbit coupling", "program": "dft", "known_error": "In our tests on 11 semiconductors with no atom heavier than tellurium, r²SCAN's split-off energies were typically 5% under the measured ones (in Carrier and Wei, arXiv:cond-mat/0403409), while its gaps are usually too narrow, and its spin splittings have had only one test against measurement (Sakano et al., arXiv:1205.3005)."}, "notes": ["The bands, and so the gap, were made self-consistent with spin–orbit coupling, with no atom moved.", "The crystal has an inversion, which with time reversal keeps every level twofold, so no band's spins are split.", "Coordinates of k are in the reciprocal axes of the conventional cell."], "caution": "The crystal's structure or ground state is in some doubt; see the notes after the results.", "structure": {"cell": {"a": 7.445, "b": 9.906, "c": 11.883, "alpha": 70.08, "beta": 76.43, "gamma": 91.21}, "sites": [["C", "2i", 0.0729, 0.1364, 0.3269], ["C", "2i", 0.0845, 0.081, 0.2334], ["C", "2i", 0.1466, 0.5128, 0.138], ["C", "2i", 0.1561, 0.529, 0.2493], ["C", "2i", 0.1673, 0.6313, 0.0299], ["C", "2i", 0.1869, 0.6642, 0.2566], ["C", "2i", 0.1976, 0.0992, 0.4004], ["C", "2i", 0.1988, 0.7678, 0.0354], ["C", "2i", 0.2082, 0.7819, 0.1479], ["C", "2i", 0.2216, 0.9911, 0.2144], ["C", "2i", 0.2357, 0.2005, 0.811], ["C", "2i", 0.2398, -0.0033, 0.9968], ["C", "2i", 0.2698, 0.3449, 0.736], ["C", "2i", 0.274, 0.1519, 0.9275], ["C", "2i", 0.3333, 0.0091, 0.3828], ["C", "2i", 0.3456, 0.9551, 0.2887], ["C", "2i", 0.3411, 0.4425, 0.7791], ["C", "2i", 0.351, 0.2528, 0.9666], ["C", "2i", 0.3832, 0.3982, 0.893], ["H", "2i", 0.0139, 0.8955, 0.8235], ["H", "2i", 0.0331, 0.7951, 0.6551], ["H", "2i", 0.123, 0.4052, 0.1363], ["H", "2i", 0.1376, 0.4341, 0.3322], ["H", "2i", 0.1591, 0.6193, 0.9438], ["H", "2i", 0.1908, 0.6759, 0.3433], ["H", "2i", 0.1814, 0.1232, 0.7781], ["H", "2i", 0.2394, 0.3797, 0.6464], ["H", "2i", 0.3916, 0.2194, 0.0529], ["H", "2i", 0.4289, 0.9823, 0.4406], ["H", "2i", 0.4522, 0.8865, 0.2719], ["H", "2i", 0.4445, 0.4756, 0.9228], ["O", "2i", 0.0638, 0.2331, 0.5169], ["O", "2i", 0.2964, 0.1201, 0.5642], ["N", "2i", 0.1851, 0.1548, 0.5004], ["N", "2i", 0.2216, 0.9016, 0.944], ["N", "2i", 0.2323, 0.9301, 0.1219], ["Br", "2i", 0.3866, 0.6415, 0.678]], "relaxed_in": "r²SCAN+rVV10", "starting_structure": "a measured one from the Crystallography Open Database"}, "values": {"r²SCAN_gap_without_the_coupling_eV": 1.51, "r²SCAN_gap_with_the_coupling_eV": 1.51, "valence_top_at": "zone-boundary point k = (0, 0.5, 0)", "conduction_bottom_at": "near k = (0, 0.17, −0.17)", "valence_spin_splitting_meV": 0, "valence_spin_splitting_coefficient_α_eV_Å": 0, "conduction_spin_splitting_meV": 0, "conduction_spin_splitting_coefficient_α_eV_Å": 0}, "ground_state": {"method": "r²SCAN+rVV10", "program": "dft", "energy_above_hull_meV_per_atom": 343, "magnetic_order": "none"}, "notes_on_the_results": {"notes": ["Without the coupling, neither edge is a threefold level that lies clear of the other bands, so no split-off energy is given.", "The remaining notes are on the crystal's structure and ground state.", "Its volume ends 6% smaller than in the measured structure from which it began. The calculation leaves out thermal and zero-point expansion.", "In our tests on crystals of molecules, so narrow a gap in r²SCAN+rVV10 was typically 25 to 40% narrower than HSE06's, which may itself be too narrow."]}, "run_times": {"this_property": ["r²SCAN single point, 2 runs (74 atoms): 17 s (18 k-points) and 34 s (54 k-points) on 16 vCPUs (Intel Xeon).", "r²SCAN single point with band energies, 2 runs (74 atoms, 18 k-points): 50 s (bands at 30 k-points) and 61 s (bands at 87 k-points) on 16 vCPUs (Intel Xeon).", "r²SCAN+SOC single point with band energies (74 atoms, 18 k-points, with a search for the band edges over many further k-points): 40 s on 16 vCPUs (Intel Xeon).", "Together these used 54 vCPU-minutes."]}}